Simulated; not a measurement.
{"formula": "NiO2", "space_group": "R-3m", "property": "spin–orbit splittings at the band edges", "method": {"name": "r²SCAN with spin–orbit coupling", "program": "dft", "known_error": "In our tests on 11 semiconductors with no atom heavier than tellurium, r²SCAN's split-off energies were typically 5% under the measured ones (in Carrier and Wei, arXiv:cond-mat/0403409), while its gaps are usually too narrow, and its spin splittings have had only one test against measurement (Sakano et al., arXiv:1205.3005)."}, "notes": ["The bands, and so the gap, were made self-consistent with spin–orbit coupling, with no atom moved.", "The crystal has an inversion, which with time reversal keeps every level twofold, so no band's spins are split.", "Coordinates of k are in the reciprocal axes of the conventional cell.", "The remaining notes are on the crystal's structure and ground state.", "In a compound of low-spin Fe, Co or Ni without moments, the gap in r²SCAN+U+rVV10 can be too wide as well as too narrow."], "structure": {"cell": {"a": 2.769, "c": 13.164}, "sites": [["Ni", "3a", 0, 0, 0], ["O", "6c", 0, 0, 0.2616]], "relaxed_in": "r²SCAN+U+rVV10 (U = 2.4 eV on Ni)", "starting_structure": "a calculated one from the Alexandria database"}, "values": {"r²SCAN_gap_without_the_coupling_eV": 1.35, "r²SCAN_gap_with_the_coupling_eV": 1.35, "valence_top_at": "near k = (0.12, 0.01, 1.28)", "conduction_bottom_at": "near k = (0.28, 0, 0.94)", "valence_spin_splitting_meV": 0, "valence_spin_splitting_coefficient_α_eV_Å": 0, "conduction_spin_splitting_meV": 0, "conduction_spin_splitting_coefficient_α_eV_Å": 0}, "ground_state": {"method": "r²SCAN+U+rVV10", "program": "dft", "energy_above_hull_meV_per_atom": 156, "magnetic_order": "none"}, "notes_on_the_results": {"notes": ["Without the coupling, neither edge is a threefold level that lies clear of the other bands, so no split-off energy is given."]}, "run_times": {"this_property": ["r²SCAN single point, 2 runs (3 atoms): 4 s (320 k-points) and 5 s (1,323 k-points) on 4 vCPUs (AMD EPYC).", "r²SCAN single point with band energies, 3 runs (3 atoms, 320 k-points): from 5 s (bands at 215 k-points) to 5 s (bands at 11 k-points) on 4 vCPUs (AMD EPYC), summing to 15 s.", "r²SCAN+SOC single point with band energies (3 atoms, 320 k-points, with a search for the band edges over many further k-points): 6 s on 4 vCPUs (AMD EPYC).", "Together these used 2.0 vCPU-minutes."]}}